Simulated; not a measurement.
{"formula": "La2IrPd3As4", "space_group": "P-4m2", "property": "magnetic ground state among collinear orders", "method": {"name": "r²SCAN", "program": "dft", "known_error": "On metals with no moment on V to Ni or in an f shell in our tests, it told rightly whether a magnet has a net moment or is an antiferromagnet in 4 of 7, gave moments to 7 of 18 that have no magnetic order, and made weak magnets' moments several times too large. Its competing phases and elements may have used any of our builds. Put on one zero, their energies agreed within 0.13 meV per atom in nine of ten, but about one magnetic run in fifty ended in another state."}, "notes": ["The moments are spins alone, and a site's is that within a sphere whose radius is about 0.4 of its atom's shortest bond.", "A label such as Pd1 counts that element's sites, in the structure's order.", "The values with spin–orbit coupling rest on a further run, with no atom moved and the spins started along c. All the others leave it out.", "The polarisation is averaged over about 0.1 eV."], "caution": "Some of these results are doubtful; see the notes after them.", "structure": {"cell": {"a": 4.434, "c": 9.9}, "sites": [["La", "2g", 0, 0.5, 0.2499], ["Ir", "1a", 0, 0, 0], ["Pd", "1b", 0.5, 0.5, 0], ["Pd", "2g", 0, 0.5, 0.6206], ["As", "1c", 0.5, 0.5, 0.5], ["As", "1d", 0, 0, 0.5], ["As", "2g", 0, 0.5, 0.8719]], "relaxed_in": "r²SCAN", "starting_structure": "a calculated one from the Alexandria database"}, "values": {"magnetic_order": "ferromagnetic", "kind_of_order_is_decided_in_this_method": false, "net_moment_μB_per_formula_unit": 0.32, "magnetisation_T": 0.019, "site_moments_μB": {"Ir": 0.19, "Pd1": 0.05}, "spin_polarisation_at_fermi_level_percent": 9, "with_spin_orbit": {"sizes_of_spin_moments_μB": {"Ir": 0.14}, "net_spin_moment_μB_per_formula_unit": 0.23}, "without_it_on_the_same_k_points": {"sizes_of_spin_moments_μB": {"Ir": 0.17}, "net_spin_moment_μB_per_formula_unit": 0.27}, "list_of_orders": [{"order": "spins opposed in all of the Ir–Ir pairs at 9.89 Å", "energy_meV_per_magnetic_atom": 0.0}, {"order": "parallel spins", "energy_meV_per_magnetic_atom": 0}, {"order": "no moments", "energy_meV_per_magnetic_atom": 5.6}]}, "ground_state": {"method": "r²SCAN", "program": "dft", "energy_above_hull_meV_per_atom": 105}, "notes_on_the_results": {"notes": ["By their coarse meshes of k-points, the list's energies can be several meV off.", "The magnetic order is undecided, since the lowest states are too close to rank with confidence. One of them has opposed spins and no net moment, and the values are for another. DFT often gives a metal weak moments that the real one lacks, so this one's may not be real.", "This is the lowest state found from seven collinear starts. The list's distances and energies, per Ir, are from rougher runs with fewer k-points, on the structure relaxed from parallel spins. With the two compared states relaxed and with the full k-points, the best other state lies 0.6 meV per Ir higher."]}}